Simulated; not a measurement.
{"formula": "Fr2TlCrF6", "space_group": "Fm-3m", "property": "Bader charges", "method": {"name": "r²SCAN+U (U = 1 eV on Cr), with Bader's analysis of the density", "program": "our DFT code", "known_error": "In our tests on over 100 crystals, our DFT code's and VASP's mean charges of an element differed by 0.01 e in the median, and by about 0.3 e at most, in perchlorates, where our DFT code's match a calculation with all the electrons."}, "notes": ["A Bader charge is not an oxidation state: in a salt it's usually smaller, and in an alloy it also counts how the atoms share the space.", "Our own script averages the atoms' charges, and gives any maximum of the density on a bond between two like atoms of a non-metal or metalloid to those atoms.", "The values leave out spin–orbit coupling.", "The remaining notes are on the crystal's structure and ground state.", "Nearly all the compounds of Fr from which the hull is built are copies of like elements' compounds, so a missing competing phase is likelier than usual.", "In our tests on five chlorides and bromides, the gap in r²SCAN with a U was up to 1.5 eV too narrow. We have tested no fluoride, whose gap may be several eV too narrow.", "With spin–orbit coupling a gap in r²SCAN+U is usually too narrow, so it needn't be nearer the real one than the gap without.", "r²SCAN+U can choose the wrong magnetic order, or give one to a crystal that really has none."], "caution": "The crystal's structure or ground state is in some doubt; see the notes after the results.", "values": {"mean_charges_e": {"Fr": 0.93, "Tl": 0.88, "Cr": 2.04, "F": -0.8}, "mean_basin_volumes_Å3": {"Fr": 37.5, "Tl": 26.6, "Cr": 7.5, "F": 14.8}}, "structure": {"cell": {"a": 9.256}, "sites": [["Fr", "8c", 0.25, 0.25, 0.25], ["Tl", "4a", 0, 0, 0], ["Cr", "4b", 0.5, 0.5, 0.5], ["F", "24e", 0.292, 0, 0]], "relaxed_in": "r²SCAN+U (U = 1 eV on Cr)", "starting_structure": "a guess, made by putting other elements into another crystal's structure, with its cell estimated from like compounds, by learned potentials and a fit to DFT's volumes"}, "ground_state": {"method": "r²SCAN+U", "program": "our DFT code", "energy_above_hull_meV_per_atom": 0, "magnetic_order": "ferromagnetic", "kind_of_order_is_decided_in_this_method": false}, "notes_on_the_results": {"notes": ["The remaining notes are on the crystal's structure and ground state.", "The magnetic order is undecided, since the lowest states are too close to rank with confidence.", "The gap depends on the order: in r²SCAN+U and on the same k-points, another state, with opposed spins and no net moment, has a gap that is 0.15 eV wider."]}, "run_times": {"this_property": ["Our DFT code, r²SCAN+U single point with Bader charges (10 atoms, 6×6×6 k-mesh, spin-polarised): 32 s on 4 vCPUs (Intel Xeon)."]}}